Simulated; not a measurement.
{"formula": "Sr3CaO4", "space_group": "Cmmm", "property": "core-level binding energy in X-ray photoemission", "of": {"line": "O 1s"}, "method": {"name": "HSE06 without the valence electrons' spin–orbit coupling, with a core electron taken out of one atom in a supercell of 64 atoms, and the valence electrons relaxed (ΔSCF)", "program": "dft", "known_error": "In our tests without moments, this calculation in HSE06 missed 25 measured lines of B to Ti by 0.45 eV on average, mostly on the low side."}, "notes": ["The hole leaves the supercell charged. The DFT code adds 0.58 eV for its periodic images, with the electrons' permittivity of 3.5 that it gives in r²SCAN.", "Counted from the valence band's top, an energy tells as much of that top as of the atom's charge, and a spectrum that is counted from the Fermi level would lie higher.", "The sites of O are numbered as the structure lists them, and a value without a site is the mean over its atoms.", "The energies are the calculation's own, with no measured line to set their scale. In the supercell, the DFT code's search for a lower state of the electrons was off. Satellites, vibrations and surfaces are left out.", "The remaining notes are on the crystal's structure and ground state.", "The gap in r²SCAN is typically 20 to 30% too narrow, by our tests."], "structure": {"cell": {"a": 7.181, "b": 10.146, "c": 3.587}, "sites": [["Sr", "2a", 0, 0, 0], ["Sr", "4f", 0.25, 0.25, 0.5], ["Ca", "2b", 0.5, 0, 0], ["O", "4h", 0.2589, 0, 0.5], ["O", "4i", 0, 0.2551, 0]], "relaxed_in": "r²SCAN", "starting_structure": "a calculated one from the Alexandria database"}, "values": {"binding_energy_from_the_valence_band_top_eV": 525.81, "binding_energy_from_the_valence_band_top_by_site_eV": {"O1": 525.86, "O2": 525.76}, "counted_from": "the valence band's top"}, "ground_state": {"method": "r²SCAN", "program": "dft", "energy_above_hull_meV_per_atom": 27, "magnetic_order": "none"}, "notes_on_the_results": {"notes": ["The same calculation in plain r²SCAN gives a mean of 527.28 eV. Part of that difference is the core's own, and alike in all of the element's crystals."]}, "run_times": {"this_property": ["HSE06 single point (8 atoms, 72 k-points): 10 s on 16 vCPUs (AMD EPYC).", "r²SCAN DFPT permittivity and Born charges with their ground state (8 atoms, 80 k-points, further k-points of its own for the field's response): 17 s on 4 vCPUs (AMD EPYC).", "pydefect, image-charge correction: 3 s on 4 vCPUs (AMD EPYC).", "HSE06 ΔSCF core-level binding energy from a ground state and a spin-polarised core-hole run, 2 runs (64 atoms, 9 k-points): 19 to 20 min each on 32 vCPUs (AMD EPYC).", "r²SCAN single point (8 atoms, 72 k-points): 6 s on 4 vCPUs (AMD EPYC).", "r²SCAN ΔSCF core-level binding energy from a ground state and a spin-polarised core-hole run, 2 runs (64 atoms, 9 k-points): 44 to 75 s each on 16 vCPUs (AMD EPYC).", "Together these used 21 vCPU-hours."]}}